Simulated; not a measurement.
{"formula": "InAl4Sb5", "space_group": "Imm2", "property": "point defect", "of": {"defect": "interstitial Sb"}, "method": {"name": "HSE06 supercell at one k-point, with the atoms held where r²SCAN+rVV10 left them after a search in PBEsol, and corrected for its size", "program": "VASP 6.6.1, with our DFT code for the band gap and the permittivities, and pydefect 0.10.1 for the correction", "known_error": "This sort of defect wasn't checked systematically, but donors' levels deeper than 0.1 eV were 0.3 eV from measured ones on average, and anion vacancies' 0.5 eV."}, "notes": ["Charges from +3 to −3 were calculated, in a supercell of 50 atoms whose images lie 10.8 Å apart. There, at one mean-value k-point, away from Γ, VASP relaxed 26 defect structures with PBEsol, and then, with r²SCAN+rVV10, the best at each charge that the defect held. A relaxation stops, often at its first step in the second functional, once it is predicted to gain under 4 meV more in the first or 8 meV in the second, and that gain is counted. One that runs out of steps may have up to 50 meV left. The size correction (after Kumagai and Oba) uses a static permittivity of 12.3.", "Only its likeliest places were calculated, so a lower one may have been missed. Only the nearest neighbours are listed, so longer bonds may be left out.", "The remaining notes are on the crystal's structure and ground state.", "The gap in r²SCAN+rVV10 is typically 20 to 30% too narrow, by our tests.", "With spin–orbit coupling a gap in r²SCAN+rVV10 is usually too narrow, so it needn't be nearer the real one than the gap without."], "values": {"host_band_gap_eV": 1.6, "stable_charges": [1, -1], "further_charges_may_be_stable": true, "transition_levels": [{"charges": "+1/-1", "above_valence_band_eV": 0.79, "below_conduction_band_eV": 0.81}]}, "structure": {"cell": {"a": 4.401, "b": 22.021, "c": 6.23}, "sites": [["In", "2a", 0, 0, 0], ["Al", "4d", 0, 0.2021, 0.0005], ["Al", "4d", 0, 0.3975, 0.9989], ["Sb", "2b", 0, 0.5, 0.2244], ["Sb", "4d", 0, 0.1053, 0.2564], ["Sb", "4d", 0, 0.3, 0.2548]], "relaxed_in": "r²SCAN+rVV10", "starting_structure": "a calculated one, made by putting other elements into a structure from the Materials Project or the Crystallography Open Database and relaxing it with the learned potential PET-OMat"}, "ground_state": {"method": "r²SCAN+rVV10", "program": "our DFT code", "energy_above_hull_meV_per_atom": 3, "magnetic_order": "none"}, "notes_on_the_results": {"notes": ["VASP then ran HSE06 on six of the defect's structures and on the perfect cell, with the atoms held. Those are the states that were stable in r²SCAN or might become so, and the hybrid hasn't tested any other charge. The valence-band top is the perfect cell's highest level, moved by r²SCAN's step from its k-point to the true top, and the gap of 1.6 eV is HSE06's by our DFT code. These values leave out spin–orbit coupling, which narrows the ground state's gap by 0.18 eV.", "As the Fermi level rises through the gap, the defect's charge goes from +1 to −1. (+1/−1) lies 0.79 eV above the valence-band top and 0.81 eV below the conduction-band bottom. It takes more than one electron at once, but there the charge 0 lies 0.06 eV higher, so near that a negative U isn't shown.", "Counting from the valence-band top, the study from r²SCAN+rVV10's energies, in the same gap, has (+1/−1) at 0.70 eV.", "At a charge of −1, it has 1 In at 2.72 Å, 2 Al at 2.73 Å and 1 Sb at 2.84 Å, and one Sb atom has moved 1.4 Å away from it. At a charge of +1, it has 1 In at 2.70 Å, 2 Sb at 2.82 Å and 2 Al at 3.27 Å, and one In atom has moved 1.3 Å away from it."]}, "run_times": {"this_property": ["Our DFT code, r²SCAN single point, 2 runs (10 atoms): 10 s (25 k-points) and 25 s (120 k-points) on 4 vCPUs (Intel Xeon).", "Our DFT code, r²SCAN single point with band energies, 5 runs (10 atoms): from 6 s (25 k-points, bands at 7 k-points) to 62 s (25 k-points, bands at 63 k-points) on 4 vCPUs, summing to 1.8 min.", "Our DFT code, HSE06 single point with band energies (10 atoms, 64 k-points, bands at 3 k-points): 3.0 min on 16 vCPUs (AMD EPYC).", "Our DFT code, r²SCAN DFPT Γ-point phonons, permittivity and Born charges with their ground state (10 atoms, 80 k-points, 280-point k-mesh for the density and further k-points of its own for the field's response): 2.2 min on 16 vCPUs (AMD EPYC).", "pydefect, finite-size charge corrections, 40 runs: 2 to 4 s each on 4 vCPUs, summing to 1.7 min.", "Its runs, timed or not, include those on the perfect crystal, and the semilocal search for the defect's structures."]}}